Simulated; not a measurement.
{"formula": "C2H3KS3", "space_group": "P2_1/c", "property": "Seebeck coefficient against doping and temperature", "of": {"carriers": "holes"}, "method": {"name": "Boltzmann equation at a constant relaxation time, on r²SCAN's bands with spin–orbit coupling and without rVV10", "program": "The DFT code and BoltzTraP2 26.3.1", "known_error": "In our only tests with gaps over 1 eV in r²SCAN, on three oxides and TiCoSb, whose gaps reach 2.2 eV, it fell short of all 14 measured coefficients, typically by a third. Our checks add no k-points between the lines that a note describes, so a value can occasionally be off by several times what they show, above all where many bands cross near an edge, as in a supercell."}, "notes": ["Each mass is that of one parabolic band with as many holes and the same conductivity or Seebeck coefficient.", "The values without an axis are for grains of all orientations side by side. In so low a symmetry the axes are the conductivity's principal ones, which are found anew at each doping and temperature.", "While one sign of carrier conducts, the coefficient depends on how the relaxation time changes with energy, and not on its length. The second set of values has scattering in proportion to the density of states, which in doped crystals missed measurements by more, nearly always falling short, and sometimes had the wrong sign.", "Doping only moves the Fermi level in the static crystal's bands, which is crude at 10²¹ per cm³. Phonon drag and polarons are left out, and whether the crystal can be so doped or so heated isn't calculated.", "The remaining notes are on the crystal's structure and ground state.", "The gap in r²SCAN+rVV10 is typically 20 to 30% too narrow, by our tests."], "caution": "Some of these results are doubtful; see the notes after them.", "values": {"net_doping_per_cm3": [1e+18, 1e+19, 1e+20, 1e+21], "seebeck_coefficient_microvolt_per_K": {"300 K": [748, 549, 350, 148], "600 K": [776, 578, 379, 175], "900 K": [798, 600, 401, 200]}, "seebeck_coefficient_with_scattering_by_density_of_states_microvolt_per_K": {"300 K": [738, 540, 342, 148], "600 K": [793, 594, 396, 197], "900 K": [821, 623, 424, 225]}, "seebeck_coefficient_by_axis_microvolt_per_K": {"best conducting": {"300 K": [760, 561, 362, 160], "600 K": [785, 586, 388, 183], "900 K": [802, 604, 405, 202]}, "second": {"300 K": [719, 520, 320, 109], "600 K": [743, 545, 346, 138], "900 K": [772, 573, 374, 173]}, "third": {"300 K": [727, 528, 329, 123], "600 K": [760, 562, 363, 159], "900 K": [807, 609, 410, 216]}}, "conductivity_over_relaxation_time_1e18_per_ohm_m_s": {"300 K": [0.0022, 0.022, 0.22, 2.0], "600 K": [0.0014, 0.014, 0.14, 1.3], "900 K": [0.0011, 0.011, 0.1, 0.96]}, "conductivity_over_relaxation_time_by_axis_1e18_per_ohm_m_s": {"best conducting": {"300 K": [0.0046, 0.046, 0.45, 4.2], "600 K": [0.0032, 0.032, 0.32, 2.9], "900 K": [0.0024, 0.024, 0.24, 2.2]}, "second": {"300 K": [0.0013, 0.013, 0.13, 0.99], "600 K": [0.00064, 0.0064, 0.063, 0.51], "900 K": [0.00041, 0.0041, 0.041, 0.35]}, "third": {"300 K": [0.00083, 0.0083, 0.082, 0.67], "600 K": [0.00046, 0.0045, 0.045, 0.38], "900 K": [0.00033, 0.0033, 0.032, 0.29]}}, "fermi_level_below_the_valence_band_top_eV": {"300 K": [-0.18, -0.12, -0.06, 0.01], "600 K": [-0.4, -0.28, -0.16, -0.03], "900 K": [-0.63, -0.45, -0.27, -0.08]}, "conductivity_mass_in_electron_masses": {"300 K": [13, 13, 13, 14], "600 K": [20, 20, 20, 22], "900 K": [27, 27, 27, 29]}, "seebeck_mass_in_electron_masses": {"300 K": [7.2, 7.1, 7.0, 6.0], "600 K": [4.5, 4.5, 4.4, 3.8], "900 K": [3.5, 3.5, 3.5, 3.2]}, "highest_power_factor_over_relaxation_time_1e10_W_per_m_K2_s": {"300 K": 4.7, "600 K": 4.0, "900 K": 3.8}, "doping_at_that_power_factor_per_cm3": {"300 K": 6e+20, "600 K": 7e+20, "900 K": 1e+21}, "seebeck_coefficient_at_that_power_factor_microvolt_per_K": {"300 K": 196, "600 K": 203, "900 K": 200}, "gap_of_these_bands_eV": 2.48}, "structure": {"cell": {"a": 7.552, "b": 6.519, "c": 12.718, "beta": 91.39}, "sites": [["K", "4e", 0.0022, 0.1793, 0.1181], ["C", "4e", 0.2067, 0.1964, 0.3835], ["C", "4e", 0.4541, 0.5388, 0.1656], ["H", "4e", 0.3879, 0.0315, 0.7319], ["H", "4e", 0.4165, 0.0383, 0.5923], ["H", "4e", 0.4216, 0.7014, 0.1603], ["S", "4e", 0.0189, 0.679, 0.1285], ["S", "4e", 0.3122, 0.0096, 0.3078], ["S", "4e", 0.3205, 0.1297, 0.9548]], "relaxed_in": "r²SCAN+rVV10", "starting_structure": "a measured one from the Crystallography Open Database"}, "ground_state": {"method": "r²SCAN+rVV10", "program": "dft", "energy_above_hull_meV_per_atom": 99, "magnetic_order": "none"}, "notes_on_the_results": {"notes": ["The holes are so heavy that they may hop rather than move in bands, which the calculation assumes.", "The bands have a gap of 2.48 eV, against a gap of 2.49 eV without spin–orbit coupling.", "The sums count the calculated bands' states within 1.2 eV of the band edges, with BoltzTraP2's limit on the Fermi function's argument (fd._FD_XMAX) set to 60. For the second set, our script finds the mean squared velocity at each energy in bins of 0.005 meV, on up to eight randomly shifted k-meshes.", "BoltzTraP2 interpolated the bands from 755 k-points that symmetry leaves distinct, and misses further points near the edges by about 1 meV. The crystal's lattice planes lie up to 12.7 Å apart, so each k-point near a band edge was put on a line of 16 across the zone, at right angles to those planes. As a check, the sums were repeated with lines of half as many, and with a Fourier series that is smoother from one line to the next, each time with other random shifts. That changes the given tables of Seebeck coefficients and conductivities by 2% or less, with a coefficient's size taken as at least 86 μV/K and at most 500.", "The highest power factor is sought among the dopings of 10¹⁷ to 10²¹ per cm³ that give the coefficient the carriers' own sign, and leave the Fermi level within 0.5 eV of the gap. At 900 K it is still rising at one of those limits."]}, "run_times": {"this_property": ["r²SCAN single point (36 atoms, 18 k-points): 18 s on 4 vCPUs (AMD EPYC).", "r²SCAN single point (36 atoms, 64 k-points): 14 s on 16 vCPUs (AMD EPYC).", "r²SCAN single point with band energies, 2 runs (36 atoms, 18 k-points): 16 s (bands at 34 k-points) and 21 s (bands at 57 k-points) on 16 vCPUs (AMD EPYC).", "r²SCAN+SOC single point with band energies, 3 runs (36 atoms, 18 k-points): from 19 s (bands at 26 k-points) to 66 s (bands at 144 k-points) on 16 vCPUs, summing to 2.1 min.", "r²SCAN+SOC single point with band energies, 3 runs (36 atoms, 18 k-points): from 2.9 min (bands at 204 k-points) to 6.0 min (bands at 203 k-points) on 16 vCPUs (Intel Xeon), summing to 13 min.", "BoltzTraP2, band interpolation and Boltzmann transport, 3 runs (36 atoms, 20 bands): from 23 s (383 irreducible k-points) to 31 s (755 irreducible k-points) on 4 vCPUs (AMD EPYC), summing to 84 s.", "Together these used 4.3 vCPU-hours."]}}